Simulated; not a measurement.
{"formula": "Al7C3N3", "space_group": "P6_3mc", "property": "surface energy and work function", "of": {"face": "(1 0 -1 1)", "terminations": ["C, with Al at 0.31 Å and AlC at 0.52 Å beneath it as cut", "Al, with N at 0.16 Å beneath it as cut"]}, "method": {"name": "r²SCAN on a slab", "program": "dft", "known_error": "In our r²SCAN tests, work functions were 0.2 eV too low on average and up to 0.7 (37 faces of 16 crystals), and five elements' mean surface energies within 21% of measurement; compounds' are untested."}, "notes": ["The surface stress is rough: in our test on one face of a metal, it went from 0.8 to 1.9 N/m with the mesh and the thickness.", "The cut breaks 8.7 Al–C (1.90 to 2.12 Å) and 5.8 Al–N (1.98 to 2.00 Å) bonds per nm², for the two new faces together.", "The slab's two sides differ, so its energy and stress are their means, and any pair of numbers is in the order of the terminations.", "The slab is bare and stoichiometric. A learned potential (PET-OMat) chose its cut and starting positions, from which r²SCAN relaxed it, with its middle held. A reconstruction may have been missed, and no other thickness was tried."], "structure": {"cell": {"a": 3.232, "c": 31.858}, "sites": [["Al", "2a", 0, 0, 0], ["Al", "2a", 0, 0, 0.1302], ["Al", "2a", 0, 0, 0.2807], ["Al", "2b", "1/3", "2/3", 0.0726], ["Al", "2b", "1/3", "2/3", 0.2019], ["Al", "2b", "1/3", "2/3", 0.3589], ["Al", "2b", "1/3", "2/3", 0.9206], ["C", "2a", 0, 0, 0.0601], ["C", "2a", 0, 0, 0.3888], ["C", "2b", "1/3", "2/3", 0.1409], ["N", "2a", 0, 0, 0.2231], ["N", "2b", "1/3", "2/3", 0.3012], ["N", "2b", "1/3", "2/3", 0.9773]], "relaxed_in": "r²SCAN", "starting_structure": "a measured one from the Crystallography Open Database", "slab": {"atoms": 104, "thickness_A": 11.2, "surface_cell": {"a": 3.23, "b": 32.02, "gamma": 87.1}}}, "values": {"mean_surface_energy_J_per_m2": 1.87, "work_function_eV": [4.4, 3.8], "mean_tensile_surface_stress_averaged_over_directions_N_per_m": -0.1, "outer_atoms_move_out_from_slab_middle_A": [{"C": -0.45}, {"Al": -0.49}]}, "ground_state": {"method": "r²SCAN", "program": "dft", "energy_above_hull_meV_per_atom": 110, "magnetic_order": "none"}, "notes_on_the_results": {"notes": ["Another cut of this face gives 1.87 J/m², as the mean of its two sides."]}, "run_times": {"this_property": ["The learned potential PET-OMat, first guess at the structure, which DFT may not use (26 atoms): 9 s on 4 vCPUs (Intel Xeon).", "The learned potential PET-OMat, screening and relaxations of candidate slabs, 4 runs: from 1.8 min (at most 112 atoms, 1 face) to 5.2 min (at most 200 atoms, 6 faces) on 16 vCPUs, summing to 11 min.", "r²SCAN relaxation in a fixed cell, 4 runs (cell with vacuum): from 31 s (26 atoms, 144 k-points, 4 steps) to 28 min (104 atoms, 24 k-points, 5 steps) on 16 vCPUs (AMD EPYC), summing to 66 min.", "r²SCAN single point, 7 runs: from 17 s (26 atoms, 289 k-points, cell with vacuum) to 6.8 min (104 atoms, 34 k-points, cell with vacuum) on 16 vCPUs (AMD EPYC), summing to 23 min.", "r²SCAN single point with band energies (104 atoms, 34 k-points, bands at 16 k-points, cell with vacuum): 9.9 min on 16 vCPUs (AMD EPYC).", "Together these used 29 vCPU-hours.", "These runs were for 4 cuts of its faces together."]}}